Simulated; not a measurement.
{"formula": "La2Ni3ZnP4", "space_group": "P-4m2", "property": "relaxed structure and formation energy", "method": {"name": "r²SCAN", "program": "dft", "known_error": "On compounds other than oxides and halides in our tests, it missed measured formation enthalpies by 0.06 eV per atom and volumes by 1.6% on average. Its competing phases and elements may have used any of our builds. Put on one zero, their energies agreed within 0.13 meV per atom in nine of ten, but about one magnetic run in fifty ended in another state."}, "notes": ["A learned potential took the relaxation's first steps, and DFT finished it. No distortion of lower symmetry was looked for, except any that an order of spins or orbitals brings, so the crystal may be unstable against one.", "The hull is built from a list of measured and predicted phases of these elements, in the same method. Most of those were relaxed by a learned potential and then loosely by DFT, which in a few left the potential's cell as it was.", "In our tests the cohesive energies of 22 transition metals missed by 0.4 eV per atom on average, and a compound carries its elements' errors in proportion.", "The states at the Fermi level are averaged over about 0.1 eV.", "A label such as Ni1 counts that element's sites, in the structure's order.", "Our list of phases has no other structure of this formula, so none was compared."], "structure": {"cell": {"a": 4.133, "c": 9.374}, "sites": [["La", "2g", 0, 0.5, 0.2588], ["Ni", "1a", 0, 0, 0], ["Ni", "2g", 0, 0.5, 0.6054], ["Zn", "1b", 0.5, 0.5, 0], ["P", "1c", 0.5, 0.5, 0.5], ["P", "1d", 0, 0, 0.5], ["P", "2g", 0, 0.5, 0.8612]], "relaxed_in": "r²SCAN", "before_relaxation": {"source": "a calculated one from the Alexandria database", "space_group": "P-4m2", "cell": {"a": 4.132, "c": 9.459}, "sites": [["La", "2g", 0, 0.5, 0.2592], ["Ni", "1a", 0, 0, 0], ["Ni", "2g", 0, 0.5, 0.6075], ["Zn", "1b", 0.5, 0.5, 0], ["P", "1c", 0.5, 0.5, 0.5], ["P", "1d", 0, 0, 0.5], ["P", "2g", 0, 0.5, 0.8592]]}}, "values": {"formation_energy_eV_per_atom": -0.992, "energy_above_hull_meV_per_atom": 45, "cohesive_energy_eV_per_atom": 4.68, "band_gap_eV": 0.0, "states_at_fermi_level_per_eV_per_atom": 0.33, "unenhanced_sommerfeld_coefficient_mJ_per_K2_per_mol_of_atoms": 0.77, "density_g_per_cm3": 6.67, "volume_Å3_per_atom": 16.01, "magnetic_order": "none", "dimensions_of_bonding": 3, "is_polar": false, "nearest_neighbours_Å": {"Ni–P": 2.29, "Zn–P": 2.44, "La–P": 3.06}, "neighbours": {"La": "8 P (4 at 3.06 and 4 at 3.13 Å), 7 Ni (6 at 3.19 and 1 at 3.25 Å) and 2 Zn at 3.19 Å [1 more P at 3.73 Å]", "Ni1": "4 P at 2.44 Å, 4 Zn at 2.92 Å and 4 La at 3.19 Å [NiP₄ tetrahedron, angles 106 to 116°]", "Ni2": "5 P (4 at 2.29 and 1 at 2.40 Å) and 5 La (4 at 3.19 and 1 at 3.25 Å) [distorted NiP₅ square pyramid]", "Zn": "4 P at 2.44 Å, 4 Ni at 2.92 Å and 4 La at 3.19 Å [ZnP₄ tetrahedron, angles 106 to 116°]", "P1 and P2": "4 Ni at 2.29 Å and 4 La at 3.06 Å", "P3": "3 Ni (1 at 2.40 and 2 at 2.44 Å), 2 Zn at 2.44 Å and 4 La at 3.13 Å"}, "shortest_distances_of_other_pairs_Å": {"Ni–Ni": 3.53}, "lowest_mixture_of_other_formulas": [{"formula": "LaNi5P3", "space_group": "Cmcm", "share_of_atoms": 0.523, "formation_energy_eV_per_atom": -0.864, "structure_is_from": "the Materials Project"}, {"formula": "LaZn3P3", "space_group": "Pnma", "share_of_atoms": 0.233, "formation_energy_eV_per_atom": -0.76, "structure_is_by_analogy": true}, {"formula": "LaP", "space_group": "Fm-3m", "share_of_atoms": 0.198, "formation_energy_eV_per_atom": -1.823, "structure_is_from": "the Materials Project"}, {"formula": "La6Ni6P17", "space_group": "I-43m", "share_of_atoms": 0.045, "formation_energy_eV_per_atom": -1.038, "structure_is_from": "the Materials Project"}], "energy_above_that_mixture_meV_per_atom": 45}, "notes_on_the_results": {"notes": ["Through its 8 P, La shares faces with 4 La and 5 Ni, edges with 4 La, 2 Ni and 2 Zn, and corners with 4 La, 8 Ni and 4 Zn. Through its 4 P, Ni1 shares edges with 4 La and 4 Zn, and corners with 8 La and 8 Ni (Ni–P–Ni 116 to 122°). Through its 5 P, Ni2 shares faces with 5 La, edges with 4 Ni, and corners with 4 La, 6 Ni (Ni–P–Ni 122 to 129°) and 2 Zn. Through its 4 P, Zn shares edges with 4 La and 4 Ni, and corners with 8 La, 4 Ni and 4 Zn (Zn–P–Zn 116°).", "The formation energy is relative to double hcp La, ferromagnetic fcc Ni, hcp Zn and black P (measured enthalpies usually start from red P or else from white P, which lies higher).", "No lower state came from starting with parallel or opposed spins."]}, "run_times": {"relaxation_and_ground_state": ["The learned potential PET-OMat, first guess at the structure, which DFT may not use (10 atoms): 8 s on 4 vCPUs (AMD EPYC).", "r²SCAN single point, 11 runs: from 12 s (10 atoms, 196 k-points, light settings) to 33 s (20 atoms, 98 k-points, spin-polarised, light settings) on 4 vCPUs (AMD EPYC), summing to 3.8 min.", "r²SCAN single point (20 atoms, 108 k-points, spin-polarised, light settings): 20 s on 16 vCPUs (AMD EPYC).", "r²SCAN relaxation (10 atoms, 256 k-points, 5 steps): 12 s on 16 vCPUs (AMD EPYC).", "r²SCAN single point with band energies (10 atoms, 294 k-points, bands at 144 k-points): 16 s on 16 vCPUs (AMD EPYC).", "Together these used 28 vCPU-minutes."]}}